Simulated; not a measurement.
{"series": "Ions by the loss of Br from CClₙBr, in the gas", "what_changes": "the number of Cl ligands, n", "about": "These values are gathered from the members' own records, and the series may have further members that aren't given here. A pair of members is compared in the methods that have both. The methods disagree on it if two put it in opposite orders, each by more than any stated margin, and it's otherwise too close to tell if one is within that margin. Signs are counted likewise. A percentage is null where the mean size is within the margin. Agreement between methods doesn't show that they're right.", "quantities": [{"quantity": "the threshold at 0 K of dissociative attachment, with the electron on what is lost, in eV", "methods_and_checks": ["A threshold is the least energy that an electron has to bring for the parts at rest, with no barrier or resonance calculated, and a negative one means that the step gives out energy. Single points in PySCF, in a triple-zeta basis with diffuse functions (quadruple zeta for CCSD(T)), on ωB97X-D3(BJ) structures, with a shared spin–orbit shift and, unless the value is vertical, zero-point energy. A member may never have been made. Each ion has the lowest form that any start reached. Other isomers weren't searched for, and may lie lower. Thresholds of attachment aren't checked against measurements."], "members": [{"member": "e⁻ + CBr → C + Br⁻", "ωB97M-V": 0.08, "PBE0-D3(BJ)": 0.3, "r²SCAN-D4": 0.26, "B2GP-PLYP-D3(BJ)": 0.04, "CCSD(T)": 0.06}, {"member": "e⁻ + CClBr → CCl + Br⁻", "ωB97M-V": -0.67, "PBE0-D3(BJ)": -0.58, "r²SCAN-D4": -0.62, "B2GP-PLYP-D3(BJ)": -0.7, "CCSD(T)": -0.68}, {"member": "e⁻ + CCl2Br → CCl2 + Br⁻", "ωB97M-V": -1.12, "PBE0-D3(BJ)": -0.8, "r²SCAN-D4": -0.88, "B2GP-PLYP-D3(BJ)": -0.97, "CCSD(T)": -1.14}, {"member": "e⁻ + CCl3Br → CCl3 + Br⁻", "ωB97M-V": -1.04, "PBE0-D3(BJ)": -1.13, "r²SCAN-D4": -1.25, "B2GP-PLYP-D3(BJ)": -1.05, "CCSD(T)": -1.0}], "agreement": {"margin": 0.05, "all methods": {"on_each_member's_sign": {"agree": 3, "disagree": 0, "too_close_to_tell": 1}, "on_each_pair's_order": {"agree": 5, "disagree": 1}}, "PBE0-D3(BJ) against ωB97M-V": {"on_each_member's_sign": {"agree": 4, "disagree": 0}, "on_each_pair's_order": {"agree": 5, "disagree": 1}, "mean_difference": 0.135, "mean_absolute_difference_as_percent_of_the_mean_size": 24.7, "mean_absolute_difference_in_changes_between_members_as_percent_of_their_mean_size": 34.3}, "r²SCAN-D4 against ωB97M-V": {"on_each_member's_sign": {"agree": 4, "disagree": 0}, "on_each_pair's_order": {"agree": 5, "disagree": 1}, "mean_difference": 0.065, "mean_absolute_difference_as_percent_of_the_mean_size": 23.4, "mean_absolute_difference_in_changes_between_members_as_percent_of_their_mean_size": 37.3}, "B2GP-PLYP-D3(BJ) against ωB97M-V": {"on_each_member's_sign": {"agree": 3, "disagree": 0, "too_close_to_tell": 1}, "on_each_pair's_order": {"agree": 5, "disagree": 1}, "mean_difference": 0.0175, "mean_absolute_difference_as_percent_of_the_mean_size": 7.9, "mean_absolute_difference_in_changes_between_members_as_percent_of_their_mean_size": 14.9}, "CCSD(T) against ωB97M-V": {"on_each_member's_sign": {"agree": 4, "disagree": 0}, "on_each_pair's_order": {"agree": 6, "disagree": 0}, "mean_difference": -0.0025, "mean_absolute_difference_as_percent_of_the_mean_size": 3.1, "mean_absolute_difference_in_changes_between_members_as_percent_of_their_mean_size": 4.8}}}, {"quantity": "the threshold at 0 K of dissociative ionisation, in eV", "methods_and_checks": ["A threshold is the least energy that an electron has to bring for the parts at rest, with no barrier or resonance calculated, and a negative one means that the step gives out energy. Single points in PySCF, in a triple-zeta basis with diffuse functions (quadruple zeta for CCSD(T)), on ωB97X-D3(BJ) structures, with a shared spin–orbit shift and, unless the value is vertical, zero-point energy. A member may never have been made. Each ion has the lowest form that any start reached. Other isomers weren't searched for, and may lie lower. The check that follows covers only the members that are marked as within it. On 16 measured thresholds of dissociative ionisation (of halomethanes, three hydrides and three carbonyls), ωB97M-V is off by a mean of 0.25 eV (2.1%), which passes the limit of 3% that was set beforehand, as do its trends."], "members": [{"member": "e⁻ + CBr → C⁺ + Br + 2 e⁻", "ωB97M-V": 14.62, "PBE0-D3(BJ)": 15.08, "r²SCAN-D4": 15.26, "B2GP-PLYP-D3(BJ)": 14.6, "CCSD(T)": 14.52}, {"member": "e⁻ + CClBr → CCl⁺ + Br + 2 e⁻", "note": "It's within the check.", "ωB97M-V": 11.35, "PBE0-D3(BJ)": 11.75, "r²SCAN-D4": 11.81, "B2GP-PLYP-D3(BJ)": 11.43, "CCSD(T)": 11.37}, {"member": "e⁻ + CCl2Br → CCl2⁺ + Br + 2 e⁻", "ωB97M-V": 11.28, "PBE0-D3(BJ)": 11.43, "r²SCAN-D4": 11.35, "B2GP-PLYP-D3(BJ)": 11.29, "CCSD(T)": 11.36}], "agreement": {"margin": 0.05, "all methods": {"on_each_member's_sign": {"agree": 3, "disagree": 0}, "on_each_pair's_order": {"agree": 2, "disagree": 0, "too_close_to_tell": 1}}, "PBE0-D3(BJ) against ωB97M-V": {"on_each_member's_sign": {"agree": 3, "disagree": 0}, "on_each_pair's_order": {"agree": 3, "disagree": 0}, "mean_difference": 0.337, "mean_absolute_difference_as_percent_of_the_mean_size": 2.7, "mean_absolute_difference_in_changes_between_members_as_percent_of_their_mean_size": 9.3}, "r²SCAN-D4 against ωB97M-V": {"on_each_member's_sign": {"agree": 3, "disagree": 0}, "on_each_pair's_order": {"agree": 3, "disagree": 0}, "mean_difference": 0.39, "mean_absolute_difference_as_percent_of_the_mean_size": 3.1, "mean_absolute_difference_in_changes_between_members_as_percent_of_their_mean_size": 17.1}, "B2GP-PLYP-D3(BJ) against ωB97M-V": {"on_each_member's_sign": {"agree": 3, "disagree": 0}, "on_each_pair's_order": {"agree": 3, "disagree": 0}, "mean_difference": 0.0233, "mean_absolute_difference_as_percent_of_the_mean_size": 0.3, "mean_absolute_difference_in_changes_between_members_as_percent_of_their_mean_size": 3.0}, "CCSD(T) against ωB97M-V": {"on_each_member's_sign": {"agree": 3, "disagree": 0}, "on_each_pair's_order": {"agree": 2, "disagree": 0, "too_close_to_tell": 1}, "mean_difference": 0.0, "mean_absolute_difference_as_percent_of_the_mean_size": 0.5, "mean_absolute_difference_in_changes_between_members_as_percent_of_their_mean_size": 5.4}}}, {"quantity": "the threshold at 0 K of dissociative attachment, with the electron on what remains, in eV", "methods_and_checks": ["A threshold is the least energy that an electron has to bring for the parts at rest, with no barrier or resonance calculated, and a negative one means that the step gives out energy. Single points in PySCF, in a triple-zeta basis with diffuse functions (quadruple zeta for CCSD(T)), on ωB97X-D3(BJ) structures, with a shared spin–orbit shift and, unless the value is vertical, zero-point energy. A member may never have been made. Each ion has the lowest form that any start reached. Other isomers weren't searched for, and may lie lower. Thresholds of attachment aren't checked against measurements."], "members": [{"member": "e⁻ + CBr → C⁻ + Br", "ωB97M-V": 1.99, "PBE0-D3(BJ)": 2.16, "r²SCAN-D4": 2.11, "B2GP-PLYP-D3(BJ)": 2.1, "CCSD(T)": 2.08}, {"member": "e⁻ + CClBr → CCl⁻ + Br", "ωB97M-V": 1.4, "PBE0-D3(BJ)": 1.41, "r²SCAN-D4": 1.35, "B2GP-PLYP-D3(BJ)": 1.36, "CCSD(T)": 1.42}, {"member": "e⁻ + CCl2Br → CCl2⁻ + Br", "ωB97M-V": 0.59, "PBE0-D3(BJ)": 0.78, "r²SCAN-D4": 0.67, "B2GP-PLYP-D3(BJ)": 0.64, "CCSD(T)": 0.55}], "agreement": {"margin": 0.05, "all methods": {"on_each_member's_sign": {"agree": 3, "disagree": 0}, "on_each_pair's_order": {"agree": 3, "disagree": 0}}, "PBE0-D3(BJ) against ωB97M-V": {"on_each_member's_sign": {"agree": 3, "disagree": 0}, "on_each_pair's_order": {"agree": 3, "disagree": 0}, "mean_difference": 0.123, "mean_absolute_difference_as_percent_of_the_mean_size": 9.3, "mean_absolute_difference_in_changes_between_members_as_percent_of_their_mean_size": 12.9}, "r²SCAN-D4 against ωB97M-V": {"on_each_member's_sign": {"agree": 3, "disagree": 0}, "on_each_pair's_order": {"agree": 3, "disagree": 0}, "mean_difference": 0.05, "mean_absolute_difference_as_percent_of_the_mean_size": 6.3, "mean_absolute_difference_in_changes_between_members_as_percent_of_their_mean_size": 12.1}, "B2GP-PLYP-D3(BJ) against ωB97M-V": {"on_each_member's_sign": {"agree": 3, "disagree": 0}, "on_each_pair's_order": {"agree": 3, "disagree": 0}, "mean_difference": 0.04, "mean_absolute_difference_as_percent_of_the_mean_size": 5.0, "mean_absolute_difference_in_changes_between_members_as_percent_of_their_mean_size": 10.7}, "CCSD(T) against ωB97M-V": {"on_each_member's_sign": {"agree": 3, "disagree": 0}, "on_each_pair's_order": {"agree": 3, "disagree": 0}, "mean_difference": 0.0233, "mean_absolute_difference_as_percent_of_the_mean_size": 3.8, "mean_absolute_difference_in_changes_between_members_as_percent_of_their_mean_size": 9.3}}}]}